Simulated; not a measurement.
{"formula": "Mg3ZnIn12", "space_group": "P4/mmm", "property": "plasma frequency and Fermi velocity", "method": {"name": "r²SCAN", "program": "The DFT code and BoltzTraP2 26.3.1", "known_error": "In our tests on 28 metals, its plasma frequencies missed the measured ones by 13% in the median and were mostly too high, most of all in the magnets Fe and FeSn, at 1.7 and 2.6 times the measured."}, "notes": ["BoltzTraP2 interpolated the bands from 2400 irreducible k-points. The sums over the Fermi surface are at 300 K, without spin–orbit coupling. The plasma frequency is Drude's, unscreened. All electrons are taken to have one mean free path λ, which isn't calculated. Correlations that make electrons heavier are left out."], "structure": {"cell": {"a": 4.596, "c": 18.226}, "sites": [["Mg", "1a", 0, 0, 0], ["Mg", "2g", 0, 0, 0.2517], ["Zn", "1b", 0, 0, 0.5], ["In", "1c", 0.5, 0.5, 0], ["In", "1d", 0.5, 0.5, 0.5], ["In", "2h", 0.5, 0.5, 0.2513], ["In", "4i", 0, 0.5, 0.1259], ["In", "4i", 0, 0.5, 0.3783]], "relaxed_in": "r²SCAN", "starting_structure": "a calculated one from the Alexandria database"}, "values": {"plasma_frequency_eV": 7.84, "rms_fermi_velocity_1e5_m_per_s": 12.9, "resistivity_times_mean_free_path_1e-16_ohm_m2": 10.8, "lowest_plasma_frequency_eV": 7.17, "highest_plasma_frequency_eV": 8.15, "resistivity_times_mean_free_path_along_best_axis_1e-16_ohm_m2": 10.1, "resistivity_times_mean_free_path_along_worst_axis_1e-16_ohm_m2": 12.7}, "ground_state": {"method": "r²SCAN", "program": "dft", "energy_above_hull_meV_per_atom": 48, "magnetic_order": "none"}, "notes_on_the_results": {"notes": ["The plasma frequency is 8.15 eV in the ab plane and 7.17 along c, with a root mean square of 7.84. On their own k-mesh, these sums have 0.34 states per eV and atom at the Fermi level.", "The resistivity times λ is 10.1 × 10⁻¹⁶ Ω m² in the ab plane and 12.7 along c, with a harmonic mean of 10.8."]}, "run_times": {"this_property": ["r²SCAN single point with band energies, 12 runs (16 atoms, 144 k-points): from 12 s (bands at 30 k-points) to 2.1 min (bands at 1,200 k-points) on 16 vCPUs, summing to 13 min.", "BoltzTraP2, band interpolation and Boltzmann transport, 6 runs (16 atoms): from 9 s (10 bands, 30 irreducible k-points) to 87 s (15 bands, 2,400 irreducible k-points) on 4 vCPUs (AMD EPYC), summing to 3.0 min.", "Together these used 3.7 vCPU-hours."]}}